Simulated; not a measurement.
{"formula": "CoAl2O4", "space_group": "Fd-3m", "property": "effective masses", "method": {"name": "r²SCAN+U without spin–orbit coupling or phonons, as the bare bands' conductivity masses, averaged over each edge's carriers at 300 K", "program": "The DFT code and BoltzTraP2 26.3.1"}, "notes": ["The distance to the next band is the least at one k-point, among the states within 0.1 eV of the edge.", "The moments are held in their order, which a real crystal may have lost at 300 K. Another order, even of nearly the same energy, can halve or double a heavy mass.", "These masses can depend strongly on the U, and with the same U two codes differed by a quarter in one of our tests. Real carriers in such a crystal may hop as small polarons, which are left out.", "The remaining notes are on the crystal's structure and ground state.", "In our tests on oxides, the gap in r²SCAN with a U missed measured ones by 0.5 eV on average, and was about as often too wide as too narrow.", "r²SCAN+U can choose the wrong magnetic order, or give one to a crystal that really has none."], "caution": "Some of these results are doubtful; see the notes after them.", "structure": {"origin_choice": 2, "cell": {"a": 8.107}, "sites": [["Co", "8a", 0.125, 0.125, 0.125], ["Al", "16d", 0.5, 0.5, 0.5], ["O", "32e", 0.2647, 0.2647, 0.2647]], "relaxed_in": "r²SCAN+U (U = 2.3 eV on Co)", "starting_structure": "a calculated one from the Materials Project"}, "values": {"electron_mass_mₑ": 4.5, "electron_density_of_states_mass_mₑ": 9.4, "effective_density_of_conduction_states_at_300_K_per_cm3": 7.3e+20, "conduction_bottom_at": "L", "distance_to_the_next_conduction_band_of_its_spin_eV": 0.14, "hole_mass_mₑ": 4.1, "hole_density_of_states_mass_mₑ": 7.3, "effective_density_of_valence_states_at_300_K_per_cm3": 5e+20, "valence_top_at": "X", "distance_to_the_next_valence_band_of_its_spin_eV": 0.2}, "ground_state": {"method": "r²SCAN+U", "program": "dft", "energy_above_hull_meV_per_atom": 0, "magnetic_order": "antiferromagnetic"}, "notes_on_the_results": {"on_the_method": {"known_error": "We have no test on magnets or on bands as narrow as its electrons' and holes', whose masses depend strongly on the functional and the U, and whose real carriers often hop as small polarons."}}, "run_times": {"this_property": ["r²SCAN+U single point with band energies, 2 runs (14 atoms, 7×7×7 k-mesh, spin-polarised): 15 s (bands at 16 k-points) and 17 s (bands at 20 k-points) on 4 vCPUs (AMD EPYC).", "r²SCAN+U single point with band energies, 3 runs (14 atoms, 7×7×7 k-mesh, spin-polarised): from 15 s (bands at 116 k-points) to 59 s (bands at 320 k-points) on 16 vCPUs, summing to 1.7 min.", "BoltzTraP2, band interpolation and Boltzmann transport (14 atoms, 12 bands, 120 irreducible k-points): 9 s on 4 vCPUs (Intel Xeon).", "Together these used 30 vCPU-minutes."]}}